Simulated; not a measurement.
{"formula": "C7H7CuNO6", "space_group": "C2/c", "property": "magnetic ground state among collinear orders", "method": {"name": "r²SCAN+rVV10", "program": "dft", "known_error": "On insulators without a U in our tests, it told rightly whether a magnet has a net moment or is an antiferromagnet in 124 of 135, missed measured ordered moments by 0.4 μB on average, and gave an order to 9 of 22 that really have none. Its competing phases and elements may have used one too. Put on one zero, their energies agreed within 0.13 meV per atom in nine of ten, but about one magnetic run in fifty ended in another state."}, "notes": ["The moments are spins alone, and a site's is that within a sphere whose radius is about 0.4 of its atom's shortest bond.", "A label such as O1 counts that element's sites, in the structure's order.", "r²SCAN binds monovalent Cu in oxides too weakly against divalent Cu and the metal, by about 0.1 eV for each Cu atom in our test against measurement. So it makes Cu₂O unstable against CuO and Cu, though the real one is stable.", "Without a U, the gap in r²SCAN+rVV10 of a compound with moments on an open d shell can be several times too narrow."], "caution": "Some of these results are doubtful; see the notes after them.", "structure": {"cell": {"a": 10.082, "b": 11.804, "c": 6.843, "beta": 105.83}, "sites": [["N", "4e", 0, 0.1606, 0.25], ["H", "4e", 0, 0.8343, 0.25], ["H", "8f", -0.0773, 0.4056, 0.8874], ["H", "8f", 0.1096, 0.2746, 0.6004], ["H", "8f", 0.1959, 0.1532, 0.2147], ["Cu", "4e", 0, 0.3376, 0.25], ["C", "4e", 0, 0.926, 0.25], ["C", "8f", 0.1108, 0.1028, 0.2336], ["C", "8f", 0.1167, 0.0148, 0.7389], ["C", "8f", 0.2438, 0.0778, 0.7297], ["O", "8f", 0.0406, 0.3342, 0.5428], ["O", "8f", 0.1444, 0.4761, 0.2484], ["O", "8f", 0.2345, 0.1825, 0.7005]], "relaxed_in": "r²SCAN+rVV10", "starting_structure": "a measured one from the Crystallography Open Database"}, "values": {"magnetic_order": "ferromagnetic", "kind_of_order_is_decided_in_this_method": false, "net_moment_μB_per_formula_unit": 1.0, "magnetisation_T": 0.059, "site_moments_μB": {"N": 0.04, "Cu": 0.71, "O1": 0.03}, "list_of_orders": [{"order": "spins opposed in half of the Cu–Cu pairs at 5.14 Å and half at 5.66 Å", "energy_meV_per_magnetic_atom": -0.9}, {"order": "spins opposed in half of the Cu–Cu pairs at 5.14 Å and none at 5.66 Å", "energy_meV_per_magnetic_atom": -0.8}, {"order": "spins opposed in half of the Cu–Cu pairs at 5.14 Å and all at 5.66 Å", "energy_meV_per_magnetic_atom": -0.8}, {"order": "spins opposed in all of the Cu–Cu pairs at 5.14 Å and none at 5.66 Å", "energy_meV_per_magnetic_atom": -0.6}, {"order": "parallel spins", "energy_meV_per_magnetic_atom": 0}]}, "ground_state": {"method": "r²SCAN+rVV10", "program": "dft", "energy_above_hull_meV_per_atom": 157}, "notes_on_the_results": {"notes": ["By their coarse meshes of k-points, the list's energies can be several meV off.", "The lowest orders that were compared lie within 1 meV per magnetic atom of each other, so in this method the crystal would order only below about 10 K, if at all, unless other pairs of spins couple more strongly.", "Its volume ends 10% smaller than in the measured structure from which it began. The calculation leaves out thermal and zero-point expansion.", "The magnetic order is undecided, since the lowest states are too close to rank with confidence. One of them has opposed spins and no net moment, and the values are for another.", "No state is clearly lower than this one, of those found from 15 collinear starts. The list's distances and energies, per Cu, are from rougher runs with fewer k-points, on the structure relaxed from parallel spins. With the full k-points, and relaxed only where that promised a gain, the best other state lies 0.9 meV per Cu lower. That is so slight that parallel spins are shown by convention. The gap depends on the order: in r²SCAN+rVV10 and on the same k-points, another state, with opposed spins and no net moment, has a gap that is 0.14 eV wider. The list leaves out further states, from −0.4 up."]}}